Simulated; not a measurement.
{"formula": "FeICl5", "space_group": "C2/c", "property": "refractive index and optical absorption", "method": {"name": "r²SCAN+U+rVV10 by independent particles, moved to HSE06's gap, without excitons, local fields, phonons or spin–orbit coupling", "program": "dft", "known_error": "We have no test on magnets, and in our tests on 54 other crystals with direct gaps over 1.2 eV, it missed the refractive index measured below the gap by 3% on average."}, "notes": ["In a magnet one shift for all transitions is crude, and those within an ion's own shell, which colour many such crystals, are missing. Local fields would lower the index and the absorption most for light polarised perpendicular to its chains. If p, d or f levels of I form a band edge, spin–orbit coupling mixes them, which can brighten a weak or forbidden transition, though not one that parity forbids, and can shrink the spread between polarisations.", "HSE06 can hold up moments and open a false gap in a compound that is really a metal, as many with one d electron or a mixed valence are.", "The onsets share the error of HSE06's gap. In our tests on 44 magnetic insulators of 3d metals, HSE06 missed the measured gap, mostly an edge of absorption, by 0.7 eV on average, and was usually too wide.", "Coordinates of k are in the reciprocal axes of the conventional cell.", "The remaining notes are on the crystal's structure and ground state.", "In our tests on five chlorides and bromides, the gap in r²SCAN with a U was up to 1.5 eV too narrow.", "r²SCAN+U+rVV10 can choose the wrong magnetic order, or give one to a crystal that really has none."], "caution": "The crystal's structure or ground state is in some doubt; see the notes after the results.", "values": {"refractive_index_at_long_wavelengths": 2.25, "electronic_permittivity": 5.17, "refractive_index_at_589_nm": 2.83, "refractive_index_at_589_nm_by_polarisation": {"at 7° from a": 2.05, "along b": 2.47, "nearly perpendicular to the ab plane": 3.95}, "birefringence_at_long_wavelengths": 0.76, "birefringence_at_589_nm": 1.894, "abbe_number": null, "onset_of_direct_absorption_at_1_per_μm_eV": 1.55, "onset_above_band_gap_eV": 0.67, "onset_of_direct_absorption_at_10_per_μm_eV": 2.02, "direct_absorption_at_589_nm_per_μm": 21, "efficiency_of_an_ideal_solar_cell_0.5_μm_thick_by_direct_absorption_percent": 14.2}, "structure": {"cell": {"a": 7.944, "b": 12.245, "c": 8.651, "beta": 90.79}, "sites": [["Fe", "4e", 0, 0.2722, 0.25], ["I", "4a", 0, 0, 0], ["Cl", "4e", 0, 0.887, 0.25], ["Cl", "8f", -0.0828, 0.3666, 0.0517], ["Cl", "8f", 0.2097, 0.1597, 0.1785]], "relaxed_in": "r²SCAN+U+rVV10 (U = 2.5 eV on Fe)", "starting_structure": "a calculated one from the Alexandria database"}, "ground_state": {"method": "r²SCAN+U+rVV10", "program": "dft", "energy_above_hull_meV_per_atom": 154, "magnetic_order": "ferromagnetic", "kind_of_order_is_decided_in_this_method": false}, "notes_on_the_results": {"notes": ["Every transition is moved up by 0.64 eV, which makes the least direct gap 1.53 eV, as in HSE06. The band gap in HSE06 is 0.88 eV, and without a phonon or the flip of a spin nothing is absorbed between the two.", "The transition across r²SCAN+U+rVV10's least direct gap, at a point near k = (0.65, 0.02, 0.06), is weak: its Kane energy 2|p|²/m is 0.06 eV, as a mean over polarisations. The first transition at that point whose mean Kane energy is 1 eV or more lies 2.43 eV higher.", "Some polarisation reaches 1 per μm at 1.53 eV, and at 1.79 eV all of them do, a spread of 0.26 eV. The first polarisation lies at 34° from c and the last at 29° from a, 85° apart.", "Up to 9 eV, the mean ε₂, smoothed by 0.1 eV, has 6 peaks, of which the lowest in energy and the most prominent are 4.7 at 2.1 eV, 5.3 at 2.9 eV, 4.3 at 3.9 eV and 3.5 at 4.8 eV.", "Light of 589 nm lies above the direct gap, so the index there is the real part of a complex one, which we haven't tested and which can change fast with the wavelength. The mean index doesn't rise from 656 nm to 486, where it is 2.71 and 2.40, so it has no Abbe number.", "The mean indices, the absorption, its onsets and the efficiency are from n and k averaged over the three principal polarisations, whose permittivities are the eigenvalues of the complex tensor. The electronic permittivity is the mean of those eigenvalues in the static limit, and so needn't be the mean index squared. At 589 nm the three polarisations have indices of 2.06, 2.47 and 3.95, and coefficients 4πk/λ of 5.9, 20 and 37 per μm. The onsets that are given for single polarisations are for linear ones, which needn't be these. Where the polarisations differ much, a real film or powder can be far from their mean, depending on its grains' size and orientation.", "Sunlight (AM1.5G) offers 52.1 mA/cm² above the band gap of 0.88 eV, of which a film 500 nm thick on a mirror, with no reflection at its front, absorbs 26.8 by direct transitions. With only the radiative loss of a perfect absorber with that gap, a film's efficiency would be 14.2%.", "The remaining notes are on the crystal's structure and ground state.", "The crystal's relaxation moved far from the starting structure.", "The magnetic order is undecided, since the lowest states are too close to rank with confidence.", "The gap depends on the order: in r²SCAN+U+rVV10 and on the same k-points, another state, with opposed spins and no net moment, has a gap that is 0.12 eV wider."]}, "run_times": {"this_property": ["HSE06 single point with band energies, 2 runs (14 atoms, 3×3×3 k-mesh, bands at 6 k-points, spin-polarised): 58 s to 1.7 min each on 16 vCPUs (Intel Xeon).", "PBEsol+U single point, 2 runs (14 atoms, 8 k-points, spin-polarised): 16 to 22 s each on 4 vCPUs (Intel Xeon).", "PBEsol+U search for the lowest filling of the orbitals (14 atoms, 8 k-points, spin-polarised, light settings): 2.0 min on 4 vCPUs (Intel Xeon).", "r²SCAN+U+rVV10 single point with independent-particle optics (14 atoms, 144 k-points, 156 bands, k·p interpolation between the k-points, spin-polarised): 2.4 min on 16 vCPUs (Intel Xeon).", "r²SCAN+U+rVV10 single point with independent-particle optics (14 atoms, 144 k-points, 1 k-point for the optics, 33 empty bands, spin-polarised): 97 s on 16 vCPUs (Intel Xeon).", "Together these used 2.0 vCPU-hours."]}}